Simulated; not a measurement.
{"formula": "KZnSF", "space_group": "P6_3mc", "property": "band gap", "method": {"name": "HSE06, without phonons or spin–orbit coupling, but for the values that name the coupling", "program": "dft", "known_error": "In our tests on 150 semiconductors to which it gave 1 to 4 eV, HSE06 missed the measured gap by 0.3 eV on average, and was up to about 1 eV too narrow in ionic ones."}, "structure": {"cell": {"a": 3.897, "c": 12.381}, "sites": [["K", "2b", "1/3", "2/3", 0], ["Zn", "2a", 0, 0, 0.2499], ["S", "2b", "1/3", "2/3", 0.6965], ["F", "2a", 0, 0, 0.4081]], "relaxed_in": "r²SCAN", "starting_structure": "a calculated one from the Alexandria database"}, "values": {"band_gap_eV": 3.88, "gap_type": "direct", "valence_top_at": "Γ", "conduction_bottom_at": "Γ", "least_direct_gap_eV": 3.88, "band_gap_with_spin_orbit_eV": 3.86}, "ground_state": {"method": "r²SCAN", "program": "dft", "energy_above_hull_meV_per_atom": 27, "band_gap_eV": 3.17, "magnetic_order": "none"}, "notes_on_the_results": {"notes": ["The gap with spin–orbit coupling is HSE06's, less the 0.02 eV that the coupling takes from the gap in r²SCAN on this structure."]}, "run_times": {"this_property": ["HSE06 single point (8 atoms, 50 k-points): 8 s on 16 vCPUs (Intel Xeon).", "r²SCAN+SOC single point with band energies (8 atoms, 72 k-points, with a search for the band edges over many further k-points): 18 s on 16 vCPUs (Intel Xeon).", "Together these used 6.9 vCPU-minutes.", "Of these, the runs added for a study of the band edges with spin–orbit coupling (methods run: r²SCAN+SOC) used 4.8 vCPU-minutes.", "A calculation may also rest on runs that weren't added for it."]}}